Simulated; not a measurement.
{"formula": "LaNiCuSn2", "space_group": "P4/nmm", "property": "orbital make-up of the electronic states", "method": {"name": "r²SCAN, with Löwdin's projections of the states", "program": "our DFT code", "known_error": "In our tests on 61 crystals, our DFT code and VASP agreed within 0.05 eV on a centre and 1 point on a share nine times in ten, but another choice of orbitals often changes a share by 10 to 60% of itself, and typically moves a centre by 0.1 eV, or by 0.3 for an early metal's d and 0.7 for a metal's p."}, "notes": ["Our DFT code projects the states on free atoms' orbitals, made orthogonal by Löwdin's method, and our own script averages over energy, so counts and shares are approximate.", "A shell's centre is the mean energy of the middle 80% of its filled states, over all its element's atoms, and its marks are the means around their 10% and 90% points. Its count includes its share of the bonds, so a formally empty shell has one too.", "Energies are from the Fermi level, and states are counted down to −12 eV, or −17 for La 5d, Sn 5s and Sn 5p. A shell may have gaps between its marks, so its centre is a mean and needn't be a level. Weight in a distant band can pull a mark far out, and the centre too.", "Densities of states are of both spins, and are converged to about 5%, except beside narrow peaks and in dips. Those at the Fermi level are averaged over about 0.1 eV, so beside a steep edge they take in its tail.", "The rest of the states lies in shells that aren't named, such as most elements' outer s, or in no orbital, as between the atoms. Most metals' empty p shells aren't projected on, so their neighbours' counts and shares take in part of that weight.", "The d shell of La is wide enough to take in part of the neighbours' states, so its weight in the filled states and at the Fermi level can be too high.", "The f shell of La is empty in the free atom, so its count is mixed in from other states, and its weight in the filled states and at the Fermi level depends much on the projection.", "These states are calculated without spin–orbit coupling, which would split Sn 5p."], "values": {"filled_shells": {"La 5d": {"electrons_per_atom": 2.3, "centre_eV": -2.35, "lower_mark_eV": -7.0, "upper_mark_eV": -0.4}, "La 4f": {"electrons_per_atom": 0.2, "centre_eV": -1.58, "lower_mark_eV": -4.5, "upper_mark_eV": -0.2}, "Ni 3d": {"electrons_per_atom": 8.9, "centre_eV": -1.87, "lower_mark_eV": -3.0, "upper_mark_eV": -1.0}, "Cu 3d": {"electrons_per_atom": 9.7, "centre_eV": -3.12, "lower_mark_eV": -3.8, "upper_mark_eV": -2.3}, "Sn 5s": {"electrons_per_atom": 1.4, "centre_eV": -7.69, "lower_mark_eV": -9.6, "upper_mark_eV": -3.3}, "Sn 5p": {"electrons_per_atom": 3.0, "centre_eV": -2.83, "lower_mark_eV": -5.7, "upper_mark_eV": -0.7}}, "states_at_the_fermi_level_per_eV_per_atom": 0.42, "mean_states_per_eV_per_atom_in_ranges_from_the_fermi_level": {"−1.5 to 0 eV": 0.74, "−0.3 to 0 eV": 0.42, "0 to 0.3 eV": 0.44, "0 to 1.5 eV": 0.35}, "shares_at_the_fermi_level_percent": {"Sn 5p": 30, "La 5d": 28, "Ni 3d": 22, "Cu 3d": 4, "La 4f": 4, "Sn 5s": 3, "the rest": 7}, "states_at_the_fermi_level_per_eV_per_atom_of_its_element": {"La 5d": 0.59, "La 4f": 0.091, "Ni 3d": 0.47, "Cu 3d": 0.093, "Sn 5s": 0.033, "Sn 5p": 0.32}}, "structure": {"origin_choice": 2, "cell": {"a": 4.467, "c": 10.42}, "sites": [["La", "2c", 0.25, 0.25, 0.2453], ["Ni", "2c", 0.25, 0.25, 0.6229], ["Cu", "2a", 0.75, 0.25, 0], ["Sn", "2b", 0.75, 0.25, 0.5], ["Sn", "2c", 0.25, 0.25, 0.8655]], "relaxed_in": "r²SCAN", "starting_structure": "a calculated one from the Open Quantum Materials Database"}, "ground_state": {"method": "r²SCAN", "program": "our DFT code", "energy_above_hull_meV_per_atom": 0, "magnetic_order": "none"}, "notes_on_the_results": {"notes": ["Within 1.5 eV of the Fermi level the density of states, per eV and atom and averaged over about 0.1 eV, is highest (1.09) at the lower end of that range. Within 1.5 eV of the Fermi level it is lowest (0.20) at +1.00 eV."]}, "run_times": {"this_property": ["Our DFT code, r²SCAN single point with density of states (10 atoms, 256 k-points, 1,575-point k-mesh for the density of states): 24 s on 16 vCPUs (AMD EPYC)."]}}